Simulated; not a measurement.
{"formula": "MnV2O6", "space_group": "C2/m", "property": "Bader charges", "method": {"name": "r²SCAN+U (U = 1.7 eV on Mn and 1 eV on V), with Bader's analysis of the density", "program": "our DFT code", "known_error": "In our tests on over 100 crystals, our DFT code's and VASP's mean charges of an element differed by 0.01 e in the median, and by about 0.3 e at most, in perchlorates, where our DFT code's match a calculation with all the electrons."}, "notes": ["Sites are numbered by element in the order of the structure's list, and are given only where an element's atoms differ by 0.05 e or more.", "A Bader charge is not an oxidation state: in a salt it's usually smaller, and in an alloy it also counts how the atoms share the space.", "Our own script averages the atoms' charges, and gives any maximum of the density on a bond between two like atoms of a non-metal or metalloid to those atoms.", "The remaining notes are on the crystal's structure and ground state.", "In our tests on oxides of divalent Mn or Ni, the gap in r²SCAN with a U was mostly too narrow, by up to 1.8 eV.", "r²SCAN+U can choose the wrong magnetic order, or give one to a crystal that really has none."], "caution": "The crystal's structure or ground state is in some doubt; see the notes after the results.", "structure": {"cell": {"a": 9.741, "b": 3.544, "c": 6.939, "beta": 101.26}, "sites": [["Mn", "2a", 0, 0, 0], ["V", "4i", 0.2417, 0, 0.6833], ["O", "4i", 0.0914, 0, 0.7549], ["O", "4i", 0.2379, 0, 0.392], ["O", "4i", 0.3721, 0, 0.8828]], "relaxed_in": "r²SCAN+U (U = 1.7 eV on Mn and 1 eV on V)", "starting_structure": "a calculated one from the Materials Project"}, "values": {"mean_charges_e": {"Mn": 1.68, "V": 2.32, "O": -1.05}, "charges_of_unlike_sites_e": {"O1": -0.95, "O2": -1.14, "O3": -1.06}, "mean_basin_volumes_Å3": {"Mn": 9.9, "V": 7.2, "O": 15.3}}, "ground_state": {"method": "r²SCAN+U", "program": "our DFT code", "energy_above_hull_meV_per_atom": 0, "magnetic_order": "ferromagnetic", "kind_of_order_is_decided_in_this_method": false}, "notes_on_the_results": {"notes": ["The remaining notes are on the crystal's structure and ground state.", "The magnetic order is undecided, since the lowest states are too close to rank with confidence.", "The gap depends on the order: in r²SCAN+U and on the same k-points, another state, with opposed spins and no net moment, has a gap that is 0.11 eV wider."]}, "run_times": {"this_property": ["Our DFT code, r²SCAN+U single point with Bader charges (9 atoms, 384 k-points, spin-polarised): 19 s on 16 vCPUs (AMD EPYC)."]}}